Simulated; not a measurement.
{"formula": "ScH2Br3", "space_group": "P6_3/mmc", "property": "band gap", "method": {"name": "HSE06, without phonons or spin–orbit coupling, but for the values that name the coupling", "program": "dft", "known_error": "In our tests on 150 semiconductors to which it gave 1 to 4 eV, HSE06 missed the measured gap by 0.3 eV on average, and was up to about 1 eV too narrow in ionic ones."}, "values": {"band_gap_eV": 3.02, "gap_type": "direct", "valence_top_at": "Γ", "conduction_bottom_at": "Γ", "least_direct_gap_eV": 3.02, "band_gap_with_spin_orbit_eV": 3.02}, "structure": {"cell": {"a": 7.414, "c": 6.611}, "sites": [["Sc", "2a", 0, 0, 0], ["H", "4f", "1/3", "2/3", 0.1937], ["Br", "6h", 0.8387, 0.6774, 0.25]], "relaxed_in": "r²SCAN+rVV10", "starting_structure": "a calculated one from the Alexandria database"}, "ground_state": {"method": "r²SCAN+rVV10", "program": "dft", "energy_above_hull_meV_per_atom": 55, "band_gap_eV": 2.14, "magnetic_order": "none"}, "notes_on_the_results": {"notes": ["Spin–orbit coupling doesn't change the gap in r²SCAN on this structure, and so is taken not to change HSE06's."]}, "run_times": {"this_property": ["HSE06 single point with band energies (12 atoms, 36 k-points, bands at 2 k-points): 23 s on 16 vCPUs (Intel Xeon).", "r²SCAN single point, 2 runs (12 atoms): 12 s (36 k-points) and 16 s (150 k-points) on 4 vCPUs (Intel Xeon).", "r²SCAN single point with band energies, 2 runs (12 atoms, 36 k-points): 5 s (bands at 3 k-points) and 18 s (bands at 40 k-points) on 4 vCPUs (Intel Xeon).", "r²SCAN+SOC single point with band energies (12 atoms, 36 k-points, with a search for the band edges over many further k-points): 8 s on 16 vCPUs (Intel Xeon).", "Together these used 12 vCPU-minutes.", "Of these, the runs added for a study of the band edges with spin–orbit coupling (methods run: r²SCAN, r²SCAN+SOC) used 5.5 vCPU-minutes.", "A calculation may also rest on runs that weren't added for it."]}}